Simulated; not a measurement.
{"formula": "Rb2CmO3", "space_group": "C2/m", "property": "band gap", "method": {"name": "HSE06, without phonons or spin–orbit coupling", "program": "dft", "known_error": "We have no test on such magnets, and in our tests on four magnetic dioxides of actinides HSE06 missed the measured gap by 0.3 eV on average."}, "notes": ["The least direct gap is taken within one spin.", "HSE06's band edges were sought on its k-mesh, at points where the ground state's bands lie at or near their edges, and where its own levels pointed to a narrower gap. So a place that symmetry doesn't fix is usually taken from those bands, and is only rough.", "HSE06 with spin–orbit coupling isn't set up here for magnets.", "Coordinates of k are in the reciprocal axes of the conventional cell.", "The remaining notes are on the crystal's structure and ground state.", "Nearly all the compounds of Cm from which the hull is built are copies of like elements' compounds, so a missing competing phase is likelier than usual.", "A partly filled 5f shell has several states in r²SCAN, and a calculation can end in one that is up to 0.1 eV per atom above the lowest, with another gap and another ranking of the magnetic orders.", "The ground state's moments on curium are the spins alone, without the orbital moments that spin–orbit coupling brings. The real moments on curium, and their order, may be quite different, or they may vanish.", "r²SCAN can choose the wrong magnetic order in a metal."], "caution": "Some of these results are doubtful; see the notes after them.", "structure": {"cell": {"a": 6.321, "b": 10.907, "c": 6.92, "beta": 108.16}, "sites": [["Rb", "2a", 0, 0, 0], ["Rb", "2d", 0, 0.5, 0.5], ["Rb", "4g", 0, 0.3448, 0], ["Cm", "4h", 0, 0.1672, 0.5], ["O", "4i", 0.1673, 0, 0.6858], ["O", "8j", 0.2347, 0.1992, 0.3104]], "relaxed_in": "r²SCAN", "starting_structure": "a guess, made by putting other elements into another crystal's structure, with its cell estimated from like compounds, by learned potentials and a fit to DFT's volumes"}, "values": {"band_gap_eV": 0.52, "gap_type": "indirect, but nearly direct", "valence_top_at": "Γ", "conduction_bottom_at": "near k = (0, 0.67, 0.5)", "least_direct_gap_eV": 0.53, "least_direct_gap_at": "near k = (0, 0.48, 0)", "band_gap_with_spin_orbit_eV": null}, "ground_state": {"method": "r²SCAN", "program": "dft", "energy_above_hull_meV_per_atom": 8, "band_gap_eV": 0.0, "band_gap_with_spin_orbit_eV": 0.0, "magnetic_order": "ferromagnetic"}, "notes_on_the_results": {"notes": ["Both edges belong to the majority spin.", "HSE06's state is the lower of two that were found with the d or f orbitals filled differently, by 7 meV per atom.", "The structure was relaxed as a metal's, since r²SCAN leaves it no gap.", "The remaining notes are on the crystal's structure and ground state.", "r²SCAN puts the filled 5f levels of curium too high and the empty ones too low, which can close a gap, and then makes its magnetic order unreliable. Such salts are usually insulators, so the real crystal may well have a gap."]}, "run_times": {"this_property": ["HSE06 single point with band energies, 6 runs (12 atoms, 84 k-points, spin-polarised): from 13 min to 60 min (both of those: bands at 12 k-points) on 16 vCPUs (Intel Xeon), summing to 3.8 h.", "PBEsol+U single point, 3 runs (12 atoms, 18 k-points, spin-polarised): 10 to 12 s each on 4 vCPUs (Intel Xeon), summing to 33 s.", "PBEsol+U search for the lowest filling of the orbitals (12 atoms, 18 k-points, spin-polarised, light settings): 9 s on 4 vCPUs (Intel Xeon).", "Together these used 61 vCPU-hours."]}}